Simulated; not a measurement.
{"formula": "MoCoGe", "space_group": "Pnma", "property": "magnetic ground state among collinear orders", "method": {"name": "r²SCAN", "program": "dft", "known_error": "On metals of V to Ni other than oxides and halides in our tests, it told rightly whether a magnet has a net moment or is an antiferromagnet in 82 of 96, made strong magnets' net moments 14% too large on average, and gave moments to 13 of 22 that have no magnetic order. Its competing phases and elements may have used any of our builds. Put on one zero, their energies agreed within 0.13 meV per atom in nine of ten, but about one magnetic run in fifty ended in another state."}, "notes": ["The moments are spins alone, and a site's is that within a sphere whose radius is about 0.4 of its atom's shortest bond.", "The polarisation is averaged over about 0.1 eV.", "Moments that are too large can reverse the polarisation's sign, as they do in iron.", "r²SCAN puts the magnetic metals Cr, Fe and Co too low in energy beside many of their compounds, so one that has been made can seem unstable, most of all where that element is among its competing phases.", "In our tests r²SCAN made most magnetic metals' net moments too large, a few by over half. A weak moment can be several times too large, and even a large one may not be real."], "caution": "Some of these results are doubtful; see the notes after them.", "structure": {"cell": {"a": 6.054, "b": 3.771, "c": 6.978}, "sites": [["Mo", "4c", 0.0218, 0.25, 0.1849], ["Co", "4c", 0.1439, 0.25, 0.561], ["Ge", "4c", 0.2653, 0.25, 0.8819]], "relaxed_in": "r²SCAN", "starting_structure": "a calculated one from the Open Quantum Materials Database"}, "values": {"magnetic_order": "ferromagnetic", "kind_of_order_is_decided_in_this_method": true, "net_moment_μB_per_formula_unit": 1.01, "magnetisation_T": 0.29, "site_moments_μB": {"Mo": 0.31, "Co": 0.72}, "spin_polarisation_at_fermi_level_percent": 36, "list_of_orders": [{"order": "parallel spins", "energy_meV_per_magnetic_atom": 0}, {"order": "spins opposed in none of the Co–Co pairs at 2.70 Å, none of the Co–Mo pairs at 2.73 Å and all at 2.86 Å (0.5 μB on Mo)", "energy_meV_per_magnetic_atom": 14.3}, {"order": "spins opposed in all of the Co–Co pairs at 2.70 Å, all of the Co–Mo pairs at 2.73 Å and none at 2.86 Å (0.6 μB on Mo)", "energy_meV_per_magnetic_atom": 21}]}, "ground_state": {"method": "r²SCAN", "program": "dft", "energy_above_hull_meV_per_atom": 50}, "notes_on_the_results": {"notes": ["By their coarse meshes of k-points, the list's energies can be several meV off.", "This is the lowest state found from 17 collinear starts. The list's distances and energies, per Co, are from rougher runs with fewer k-points, on the structure relaxed from parallel spins. With the two compared states relaxed and with the full k-points, the best other state lies 12.6 meV per Co higher. The list leaves out further states, from +29 up."]}}